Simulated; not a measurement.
{"material": "amorphous Si₀.₈Al₀.₂O₁.₉ on monolayer WS₂", "family": "amorphous insulators on monolayer channels", "design": {"channel": "WS2", "host": "Si", "guest": "Al", "share": 0.2, "nitrogen": 0}, "what": "one periodic stack of amorphous Si₀.₈Al₀.₂O₁.₉ and monolayer WS₂, with two interfaces", "formula": "Al8W12H8O80S24Si32", "method": "A stack is periodic, with one perfect trigonal prismatic sheet of 12 formula units between the two faces of a film of the insulator. The film was melted and quenched alone by the learned potential PET-MAD, with every mass set to 25 u, and four hydrogens on each face, which extra anions balance (two H₂O in an oxide). Restraints kept it within 21 Å, the anions apart, and each hydrogen on an anion near its face. That potential, with D3's dispersion, laid the sheet on the film and set the stack's height. Then r²SCAN+rVV10 relaxed its atoms for up to about eight steps at Γ, and r²SCAN at one other k-point lined up the sheet and the film's middle by the potentials at their atoms. The insulator's edges are medians over 6 cells of the glass alone, which PET-MAD quenched and r²SCAN relaxed. They are from PBE0 with 1/ε∞ of exact exchange, in one snapshot of PET-MAD's zero-point and 300 K vibrations. The sheet is cut from the 2H crystal, as r²SCAN+rVV10 relaxes that. Its edges are the free sheet's in HSE06, each moved as spin–orbit coupling moves r²SCAN's. The code is our DFT code, but for the crystal, the spin–orbit shifts and the glass's ε∞, which are VASP's.", "check_against_measurements": {"summary": "This method failed its check, against 20 barriers for holes by photoemission on MoS₂ and WS₂ of one or more layers. A change of insulator was 1.31 eV off (root mean square), where 0.5 was allowed and predicting no change gives 1.28. The values were 1.0 eV off, and the worst, one each of TiO₂ and ZnO, 2.5 eV. Three changes of channel on silica were 0.95 eV off, against 0.57. Six conduction edges by internal photoemission were from 0.4 eV too low to 1.4 eV too high. These figures are from before hydrogen was tethered to the anions in the melt. The channel's gap, which the barrier for electrons subtracts, is unchecked, as are the density, the permittivity and the bonds.", "properties": {}}, "caveats": ["The barriers rest on the dipoles of the film's faces, which the potential and the assumed amount of hydrogen set, and the standard errors leave that out. The potential feels no long-range field, and nothing keeps a film unpolarised. So a stack's barriers are for the film's middle, between faces whose own can differ by 2 eV. An insulator that is grown on a sheet may meet it quite differently, and its screening of the sheet's gap isn't included.", "A stack has a gap if r²SCAN gives it over 0.3 eV at its one k-point. The others are averaged in, and the mean is unsound if they are the majority.", "By our own rule, a cell is partly crystallised if its cations' strongest Bragg peak is over half a perfect crystal's. Glassy ones have 0.15 to 0.4 of it, and some lie between.", "The hybrid's gaps of these glasses can miss those of real films by about 2 eV either way. Silica's is 9.9 eV against a measured 8.9 (Afanas'ev and Stesmans, 2000).", "The quick quench leaves defects in some films, such as molecules of water, or silicon with under four anions."], "against_photoemission": "This very pair wasn't compared. In the check's SiO₂ on monolayer WS₂, the barrier for holes is 0.97 eV above one group's measured value. In the check's SiO₂ on multilayer WS₂, the insulator's conduction edge over the channel's valence edge is 0.59 eV above one group's measured value, and the barrier for holes is 0.85 eV above one group's measured value. This design may miss by another amount.", "this_stack": {"electron_barrier_ev": 3.012, "hole_barrier_ev": 3.875, "r2scan_gap_at_one_k_point_ev": 2.44}, "mean_of_all_stacks": {"electron_barrier_ev": 2.526, "hole_barrier_ev": 4.361, "percent_with_a_gap": 93.75}, "partly_crystallised": false, "strongest_bragg_peak_of_the_cations": 0.281, "closest_pair_across_without_hydrogen": {"atoms": "S–O", "angstrom": 3.0}, "hydrogens_on_no_anion": 0, "oxygens_with_two_or_more_hydrogens": 1, "silicons_with_under_four_anions": 0, "quench_ps": 13.8, "structure_from_learned_potential": {"lattice_angstrom": [[10.97, 0.0, 0.0], [-5.485, 9.5, 0.0], [0.0, 0.0, 26.519]], "sites_fractional": [["W", 0.1845, 0.6733, 0.0533], ["S", 0.8521, 0.3396, 0.9941], ["S", 0.851, 0.341, 0.1114], ["W", 0.351, 0.0057, 0.0534], ["S", 0.0183, 0.6744, 0.9943], ["S", 0.017, 0.6719, 0.112], ["W", 0.1852, 0.173, 0.0535], ["S", 0.8511, 0.84, 0.995], ["S", 0.8499, 0.8391, 0.1127], ["W", 0.3521, 0.5061, 0.0535], ["S", 0.0176, 0.1736, 0.9957], ["S", 0.0183, 0.1737, 0.1125], ["W", 0.5179, 0.8393, 0.0533], ["S", 0.1853, 0.5063, 0.9951], ["S", 0.1849, 0.5067, 0.1123], ["W", 0.5184, 0.3398, 0.0524], ["S", 0.1837, 0.0057, 0.9952], ["S", 0.1851, 0.0069, 0.1125], ["W", 0.6836, 0.6724, 0.0534], ["S", 0.3508, 0.3398, 0.9939], ["S", 0.3531, 0.339, 0.1113], ["W", 0.8501, 0.0057, 0.054], ["S", 0.5172, 0.6725, 0.9943], ["S", 0.5174, 0.6724, 0.1125], ["W", 0.685, 0.1727, 0.0529], ["S", 0.3508, 0.8393, 0.9945], ["S", 0.351, 0.8397, 0.1122], ["W", 0.8509, 0.5066, 0.0526], ["S", 0.5176, 0.1718, 0.994], ["S", 0.5185, 0.1739, 0.1115], ["W", 0.0172, 0.8395, 0.0539], ["S", 0.6846, 0.5069, 0.9936], ["S", 0.684, 0.5054, 0.1116], ["W", 0.0178, 0.3403, 0.0539], ["S", 0.6851, 0.006, 0.9943], ["S", 0.6841, 0.007, 0.1123], ["O", 0.2292, 0.8864, 0.7672], ["O", 0.8178, 0.7708, 0.6823], ["O", 0.1371, 0.875, 0.8793], ["Al", 0.0868, 0.4569, 0.4519], ["O", 0.2045, 0.4017, 0.4447], ["O", 0.6268, 0.0118, 0.6779], ["O", 0.5952, 0.8785, 0.457], ["O", 0.1276, 0.0507, 0.8098], ["Si", 0.3627, 0.0593, 0.3848], ["Si", 0.5572, 0.4785, 0.7444], ["O", 0.4558, 0.4722, 0.8599], ["O", 0.4323, 0.9623, 0.3723], ["Si", 0.5836, 0.2532, 0.7904], ["O", 0.0429, 0.7028, 0.3495], ["Si", 0.938, 0.9283, 0.6651], ["O", 0.624, 0.078, 0.2957], ["O", 0.6518, 0.487, 0.3556], ["Si", 0.9888, 0.5695, 0.6618], ["O", 0.3497, 0.0056, 0.6886], ["O", 0.1127, 0.6407, 0.811], ["Si", 0.7219, 0.0348, 0.4438], ["O", 0.2761, 0.6948, 0.3257], ["Si", 0.3877, 0.9623, 0.7431], ["O", 0.0031, 0.378, 0.8025], ["O", 0.3469, 0.809, 0.4925], ["O", 0.4601, 0.217, 0.3695], ["Si", 0.1736, 0.988, 0.467], ["O", 0.6639, 0.3395, 0.4483], ["Si", 0.7018, 0.876, 0.8132], ["O", 0.3087, 0.401, 0.2108], ["O", 0.2138, 0.979, 0.3535], ["O", 0.9517, 0.9054, 0.3663], ["O", 0.0316, 0.5226, 0.6123], ["O", 0.1016, 0.581, 0.5046], ["O", 0.4567, 0.3714, 0.2815], ["O", 0.9851, 0.5064, 0.7211], ["Si", 0.4314, 0.5703, 0.82], ["O", 0.504, 0.3137, 0.7551], ["Al", 0.0982, 0.6989, 0.7526], ["O", 0.97, 0.9233, 0.6058], ["O", 0.3719, 0.8251, 0.6346], ["Al", 0.0975, 0.9425, 0.7604], ["O", 0.5517, 0.8312, 0.3339], ["Al", 0.4313, 0.3079, 0.8702], ["O", 0.007, 0.0296, 0.8937], ["O", 0.0112, 0.1784, 0.364], ["Si", 0.8341, 0.689, 0.8054], ["O", 0.9839, 0.7148, 0.5576], ["O", 0.3987, 0.5905, 0.3841], ["O", 0.1233, 0.7319, 0.6818], ["O", 0.0743, 0.9823, 0.7003], ["O", 0.1862, 0.3444, 0.2979], ["O", 0.6789, 0.6376, 0.5996], ["O", 0.5086, 0.0859, 0.7755], ["Si", 0.0389, 0.3068, 0.3262], ["O", 0.0767, 0.5568, 0.8937], ["O", 0.1027, 0.3477, 0.8837], ["Si", 0.0566, 0.8584, 0.3388], ["O", 0.6939, 0.3411, 0.2853], ["Si", 0.7752, 0.3135, 0.4769], ["O", 0.7203, 0.9579, 0.7598], ["Si", 0.4782, 0.776, 0.496], ["O", 0.7495, 0.2128, 0.2121], ["Al", 0.5821, 0.7196, 0.5981], ["O", 0.7055, 0.5778, 0.2595], ["Si", 0.4943, 0.8502, 0.6752], ["Si", 0.9819, 0.0453, 0.3998], ["O", 0.7408, 0.9866, 0.859], ["O", 0.7189, 0.1426, 0.4844], ["O", 0.5413, 0.7977, 0.5523], ["Si", 0.6263, 0.4432, 0.2977], ["Si", 0.3727, 0.4996, 0.4361], ["Si", 0.8973, 0.3549, 0.7572], ["O", 0.2781, 0.55, 0.8281], ["O", 0.1311, 0.9912, 0.5251], ["O", 0.5447, 0.743, 0.6591], ["Al", 0.9687, 0.5473, 0.5523], ["O", 0.862, 0.0207, 0.4403], ["Si", 0.2618, 0.8746, 0.6501], ["Si", 0.4153, 0.6761, 0.3332], ["O", 0.9008, 0.261, 0.291], ["Si", 0.1323, 0.6235, 0.357], ["O", 0.5939, 0.5112, 0.6859], ["Si", 0.1432, 0.0236, 0.8689], ["O", 0.0596, 0.4536, 0.3518], ["O", 0.8766, 0.6388, 0.8551], ["O", 0.9705, 0.7524, 0.7655], ["O", 0.1707, 0.6346, 0.4188], ["O", 0.7017, 0.0719, 0.3864], ["O", 0.8249, 0.3986, 0.5302], ["O", 0.8389, 0.5578, 0.6544], ["O", 0.6988, 0.5667, 0.7776], ["Si", 0.1163, 0.5026, 0.8418], ["O", 0.0177, 0.8449, 0.2787], ["O", 0.4194, 0.5888, 0.2852], ["Si", 0.1897, 0.7271, 0.471], ["O", 0.4176, 0.8327, 0.7309], ["Al", 0.5643, 0.37, 0.4053], ["O", 0.9139, 0.3586, 0.4424], ["O", 0.548, 0.7378, 0.8221], ["Si", 0.3439, 0.4228, 0.2711], ["O", 0.8174, 0.8254, 0.8124], ["O", 0.1134, 0.816, 0.4596], ["Al", 0.0522, 0.6934, 0.8693], ["Si", 0.7705, 0.055, 0.7095], ["Si", 0.7318, 0.6198, 0.6542], ["O", 0.4562, 0.4184, 0.4369], ["O", 0.4405, 0.5169, 0.7631], ["O", 0.8608, 0.2224, 0.7219], ["O", 0.7503, 0.3349, 0.777], ["O", 0.2847, 0.1607, 0.8894], ["O", 0.558, 0.2744, 0.8481], ["O", 0.2027, 0.9153, 0.6038], ["Si", 0.0633, 0.8789, 0.5706], ["Si", 0.7434, 0.2284, 0.2734], ["O", 0.4217, 0.6144, 0.4823], ["O", 0.332, 0.0509, 0.4463], ["Si", 0.5763, 0.9866, 0.3466], ["O", 0.8707, 0.0282, 0.6727], ["O", 0.1119, 0.0687, 0.435], ["H", 0.6706, 0.2093, 0.1948], ["H", 0.801, 0.6464, 0.2681], ["H", 0.2245, 0.4017, 0.2013], ["H", 0.9912, 0.9111, 0.2668], ["H", 0.0594, 0.2506, 0.8724], ["H", 0.8287, 0.0057, 0.8749], ["H", 0.9892, 0.0054, 0.9289], ["H", 0.0611, 0.3492, 0.9157]]}, "structure_after_r2scan": {"lattice_angstrom": [[10.97, 0.0, 0.0], [-5.485, 9.5, 0.0], [0.0, 0.0, 26.519]], "sites_fractional": [["W", 0.2355, 0.688, 0.0527], ["S", 0.9019, 0.3541, 0.9936], ["S", 0.9023, 0.3551, 0.1118], ["W", 0.4014, 0.0203, 0.0529], ["S", 0.0686, 0.69, 0.9943], ["S", 0.0685, 0.6866, 0.1124], ["W", 0.2365, 0.1879, 0.053], ["S", 0.9017, 0.8538, 0.9953], ["S", 0.9006, 0.8536, 0.1129], ["W", 0.4025, 0.5209, 0.0524], ["S", 0.069, 0.1879, 0.9948], ["S", 0.07, 0.1889, 0.1125], ["W", 0.5687, 0.8541, 0.0529], ["S", 0.2359, 0.5218, 0.9935], ["S", 0.2365, 0.522, 0.1117], ["W", 0.5696, 0.3547, 0.0521], ["S", 0.2342, 0.0196, 0.9945], ["S", 0.2363, 0.022, 0.1128], ["W", 0.734, 0.6865, 0.0533], ["S", 0.4028, 0.3538, 0.9926], ["S", 0.4044, 0.3551, 0.1113], ["W", 0.9016, 0.0214, 0.0538], ["S", 0.5691, 0.6879, 0.9935], ["S", 0.5673, 0.6867, 0.1123], ["W", 0.7358, 0.1873, 0.0529], ["S", 0.4022, 0.8544, 0.9935], ["S", 0.4019, 0.854, 0.1121], ["W", 0.9019, 0.5213, 0.0526], ["S", 0.5685, 0.1864, 0.9935], ["S", 0.5685, 0.1881, 0.1114], ["W", 0.0689, 0.8548, 0.0541], ["S", 0.7358, 0.5218, 0.9933], ["S", 0.735, 0.5199, 0.1121], ["W", 0.0693, 0.3553, 0.053], ["S", 0.7362, 0.0208, 0.9938], ["S", 0.7344, 0.0209, 0.1125], ["O", 0.2124, 0.8808, 0.7674], ["O", 0.7998, 0.7668, 0.6824], ["O", 0.1212, 0.8736, 0.8787], ["Al", 0.0713, 0.4551, 0.4486], ["O", 0.1889, 0.3991, 0.4438], ["O", 0.612, 0.0068, 0.677], ["O", 0.5831, 0.8767, 0.4581], ["O", 0.1117, 0.048, 0.8087], ["Si", 0.3518, 0.0556, 0.3852], ["Si", 0.5416, 0.4736, 0.745], ["O", 0.4441, 0.4719, 0.8601], ["O", 0.4213, 0.9585, 0.3726], ["Si", 0.5657, 0.2483, 0.7916], ["O", 0.0305, 0.6995, 0.3493], ["Si", 0.9218, 0.923, 0.6645], ["O", 0.6138, 0.0754, 0.2958], ["O", 0.6425, 0.4843, 0.3576], ["Si", 0.974, 0.5653, 0.6617], ["O", 0.3351, 0.0013, 0.6895], ["O", 0.0985, 0.6367, 0.8109], ["Si", 0.7107, 0.0314, 0.4442], ["O", 0.2634, 0.6915, 0.324], ["Si", 0.3716, 0.9568, 0.744], ["O", 0.9848, 0.3736, 0.8026], ["O", 0.3334, 0.8067, 0.4929], ["O", 0.4491, 0.2132, 0.37], ["Si", 0.1622, 0.9846, 0.4672], ["O", 0.645, 0.3336, 0.451], ["Si", 0.684, 0.8712, 0.8124], ["O", 0.2944, 0.3854, 0.2114], ["O", 0.2023, 0.975, 0.3543], ["O", 0.9402, 0.902, 0.3669], ["O", 0.0184, 0.5187, 0.6125], ["O", 0.0883, 0.577, 0.5033], ["O", 0.447, 0.3697, 0.2836], ["O", 0.9663, 0.5007, 0.7211], ["Si", 0.4153, 0.5664, 0.82], ["O", 0.4864, 0.3086, 0.7561], ["Al", 0.081, 0.6937, 0.7528], ["O", 0.9528, 0.9158, 0.6052], ["O", 0.3559, 0.8203, 0.6351], ["Al", 0.0816, 0.9378, 0.76], ["O", 0.539, 0.827, 0.3334], ["Al", 0.4169, 0.3074, 0.8723], ["O", 0.9878, 0.0237, 0.8929], ["O", 0.001, 0.1757, 0.3652], ["Si", 0.818, 0.6846, 0.8058], ["O", 0.9731, 0.7106, 0.5574], ["O", 0.383, 0.5839, 0.382], ["O", 0.1086, 0.7267, 0.6824], ["O", 0.0578, 0.9745, 0.6996], ["O", 0.1759, 0.342, 0.299], ["O", 0.6618, 0.6312, 0.5998], ["O", 0.4914, 0.0809, 0.7767], ["Si", 0.0292, 0.3043, 0.3275], ["O", 0.0625, 0.5548, 0.8937], ["O", 0.0783, 0.3429, 0.8852], ["Si", 0.0452, 0.8558, 0.339], ["O", 0.6845, 0.3392, 0.2871], ["Si", 0.7616, 0.3109, 0.4773], ["O", 0.7046, 0.9499, 0.7582], ["Si", 0.4635, 0.772, 0.4959], ["O", 0.7455, 0.2157, 0.2135], ["Al", 0.5646, 0.7123, 0.5983], ["O", 0.6943, 0.575, 0.2611], ["Si", 0.4791, 0.8455, 0.6754], ["Si", 0.9705, 0.0416, 0.4004], ["O", 0.7222, 0.9857, 0.8568], ["O", 0.7108, 0.1413, 0.4845], ["O", 0.5221, 0.7886, 0.5528], ["Si", 0.6165, 0.4408, 0.2996], ["Si", 0.357, 0.4955, 0.4347], ["Si", 0.8789, 0.3494, 0.7573], ["O", 0.2597, 0.5402, 0.8281], ["O", 0.1201, 0.9879, 0.5255], ["O", 0.5275, 0.7366, 0.6592], ["Al", 0.9582, 0.5433, 0.5519], ["O", 0.85, 0.0159, 0.4409], ["Si", 0.2468, 0.8708, 0.6508], ["Si", 0.4022, 0.6718, 0.3315], ["O", 0.891, 0.2598, 0.293], ["Si", 0.1219, 0.6222, 0.3565], ["O", 0.5798, 0.5051, 0.6865], ["Si", 0.1259, 0.0216, 0.8679], ["O", 0.0512, 0.4514, 0.3541], ["O", 0.8633, 0.6354, 0.8551], ["O", 0.9541, 0.7481, 0.7657], ["O", 0.1622, 0.636, 0.418], ["O", 0.6901, 0.0671, 0.3866], ["O", 0.8138, 0.3938, 0.5309], ["O", 0.8261, 0.5572, 0.654], ["O", 0.683, 0.5612, 0.7782], ["Si", 0.0994, 0.4968, 0.8421], ["O", 0.0091, 0.8441, 0.2789], ["O", 0.4064, 0.5854, 0.2831], ["Si", 0.1769, 0.7244, 0.4708], ["O", 0.4038, 0.8291, 0.7313], ["Al", 0.55, 0.3657, 0.4063], ["O", 0.8975, 0.3611, 0.4408], ["O", 0.529, 0.7349, 0.8215], ["Si", 0.3327, 0.4177, 0.2713], ["O", 0.7985, 0.8191, 0.8136], ["O", 0.0999, 0.8128, 0.4594], ["Al", 0.0394, 0.6918, 0.869], ["Si", 0.7555, 0.05, 0.7087], ["Si", 0.7159, 0.6154, 0.6544], ["O", 0.4392, 0.4129, 0.4363], ["O", 0.4253, 0.5133, 0.763], ["O", 0.8434, 0.2169, 0.7222], ["O", 0.7319, 0.3292, 0.7772], ["O", 0.2651, 0.1612, 0.8884], ["O", 0.5411, 0.2708, 0.8494], ["O", 0.1867, 0.9116, 0.605], ["Si", 0.0494, 0.8745, 0.5705], ["Si", 0.7343, 0.2273, 0.2745], ["O", 0.4079, 0.6123, 0.4802], ["O", 0.3207, 0.047, 0.4467], ["Si", 0.565, 0.9828, 0.3465], ["O", 0.8579, 0.0259, 0.672], ["O", 0.1006, 0.066, 0.4357], ["H", 0.6685, 0.2126, 0.195], ["H", 0.7918, 0.6413, 0.2678], ["H", 0.2076, 0.3811, 0.2024], ["H", 0.9844, 0.9108, 0.2661], ["H", 0.0434, 0.2458, 0.8751], ["H", 0.8112, 0.0093, 0.8728], ["H", 0.9514, 0.9687, 0.9234], ["H", 0.0292, 0.3432, 0.9156]]}, "definitions": "The barrier for holes is the channel's valence edge less the insulator's, and that for electrons is the insulator's conduction edge less the channel's. By our own rule, the glass's valence edge passes over one filled level for every 20 anions, which in oxides usually puts it 0.2 to 0.7 eV under the highest, and with nitrogen can put it further. Its conduction edge passes over up to as many empty levels that are spread over fewer than ten atoms.", "run_times": ["r²SCAN and HSE06 on the channel in our DFT code, 2 runs (3 to 12 atoms): 22 to 28 s each on 16 vCPUs (AMD EPYC, Intel Xeon).", "melt, quench and vibrations of the glass with PET-MAD, 6 runs (116 atoms): 2,184 to 2,346 s each on 4 vCPUs (AMD EPYC).", "r²SCAN relaxation of the glass in our DFT code, 6 runs (116 atoms): 107 to 225 s each on 16 vCPUs (AMD EPYC, Intel Xeon).", "levels of the glass in our DFT code, once with HSE06 and twice with dielectric-dependent PBE0, 6 runs (116 atoms): 189 to 423 s each on 16 vCPUs (AMD EPYC).", "melt and quench of the film with PET-MAD, 16 runs (128 atoms): 1,757 to 4,243 s each on 4 vCPUs (AMD EPYC).", "relaxation of the sheet on the film with PET-MAD and D3, 16 runs (164 atoms): 246 to 964 s each on 4 vCPUs (AMD EPYC, Intel Xeon).", "r²SCAN+rVV10 relaxation of the stack in our DFT code, 16 runs (164 atoms): 51 to 255 s each on 16 vCPUs (AMD EPYC, Intel Xeon)."]}